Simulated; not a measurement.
{"material": "HfO2 with In on 6.25% of the cation sites and compensating vacancies on 1.56% of the O sites, as a (111) film at +2% biaxial strain", "wanted": "its permittivity, stiffness and piezoelectric constants", "series": ["HfO2 with 2 X on cation sites and 1 anion vacancy, in a cell of 32 formula units, as a (111) film at +2% strain: the element X changes", "Fluorite oxides with 2 In on cation sites and 1 anion vacancy, in a cell of 32 formula units, as a (111) film at +2% strain: the host changes", "HfO2 with 2 In on cation sites and 1 anion vacancy, in a cell of 32 formula units, as a (111) film: the strain changes"], "method": "Plane-wave PAW DFT in our DFT code, at 0 K, in a neutral periodic cell of 32 formula units, Hf30In2O63, with a smooth cutoff centred at 570 eV (510 in HSE06). Structures were searched with the learned potential PET-MAD, and relaxed on the forces of r²SCAN+rVV10. The cations are in one fixed quasi-random arrangement. Vacancies and guest anions are on the lowest sites that a search of each stress-free phase found. The search for the tetragonal phase leans against forms in which Hf and Zr lose their eighth bond, so such a form can lie lower. The film is a bulk cell with no surfaces, whose plane is held at this strain from the same composition's stress-free polar phase (positive is tensile). It can stretch and shear out of that plane. The other phases are clamped to that plane, each in the lowest of the orientations that fit it best. One that wasn't found may last in an orientation that fits less well. Values in r²SCAN, PBEsol and LDA are each relaxed again in that functional, on its own lattice. Gaps are between the last filled and the first empty level on four k-points that include Γ, after a search for lower electronic states, and HSE06's are on the r²SCAN+rVV10 structures. Optical permittivities and Born charges are by perturbation theory, on k-points that our DFT code refines. The ions' harmonic response, the stiffness and the Berry phases are by finite differences on the k-point (¼, ¼, ¼).", "definitions": "Permittivities are relative and at fixed strain, stiffnesses are at fixed field, and piezoelectric constants are the proper ones. All are those of one domain, with no part from moving walls, hopping defects or a change of phase. Axes 1, 2 and 3 are x, y and z, which lie along or near each cell's a, b and c. In the polar phase a is the long axis, and c points along the polarisation as counted from the fluorite structure. The tetragonal phase has a cell like the fluorite's, and its fourfold axis is that of its largest shift, which is usually a. d33f is along the normal of the film, with the plane across it clamped. A mean is a third of the trace. Stiffnesses are the slopes of the stress in the strained state, and C13 is that of σ3. The effective polar frequency is that at which one vibration with all the Born charges' strength would give the ions' part of the permittivity. The shifts are means along axis 3, for a field or a strain along it, and linearity is tested only there. Coordinations are Hoppe's effective ones.", "known_errors": ["Mean errors of r²SCAN+rVV10 against measurements at room temperature, with marks that were set beforehand: monoclinic and polar fluorites' static permittivity, 17% on 4 values (mark 25%); bulk yttria-stabilised zirconia's static permittivity, 21% on 4 values (mark 20%) and 44% on 1 change with doping, which misses; doped tetragonal and cubic films' static permittivity, 41% on 6 values (mark 25%), which misses; yttria-stabilised zirconia's optical permittivity, 9% on 1 value (mark 10%).", "For HfO2 and its alloys alone, the sizes were off by these amounts: static permittivity −31 to +145% (8 values).", "For ZrO2 and its alloys alone, the sizes were off by these amounts: static permittivity −11 to +27% (6 values); optical permittivity +9% (1 value).", "Laboratories differ by up to about half on these permittivities. Stiffnesses, piezoelectric constants, strained films and uncompensated vacancies weren't checked against measurements.", "Against denser k-meshes, in one or two doped cells, the semilocal permittivities, stiffnesses and e33 moved by 0.2% at most, and the shears' e by under 2%, but the one k-point splits tetragonal HfO2's two equal principal values by up to 6%.", "In 16 polar cells VASP, along our DFT code's patterns of shifts, differed on average by 2.9% in the ions' part of ε33, 3.7% in e33 and 0.6% in C33.", "In 3 doped hafnias, the standard deviation between two or three quasi-random arrangements was 0 to 2% in the monoclinic phase's mean static permittivity, 1 to 5% in the polar one's, 18 to 39% in the tetragonal one's and 7 to 43% in e33.", "In 5 doped zirconias, the standard deviation between two or three quasi-random arrangements was 0 to 1% in the monoclinic phase's mean static permittivity, 1 to 10% in the polar one's, 2 to 7% in the tetragonal one's and 3 to 32% in e33."], "doubts": ["Some of these results are doubtful; see the notes after them."], "phases": {"polar orthorhombic (Pca2₁)": {"mean_static_permittivity": {"r²SCAN+rVV10": 23.1, "r²SCAN": 24.2, "PBEsol": 24.7, "LDA": 23.1}, "static_permittivity_normal_to_the_film": {"r²SCAN+rVV10": 21.1, "r²SCAN": 22.0, "PBEsol": 22.5, "LDA": 21.2}, "static_permittivity_11_22_33": {"r²SCAN+rVV10": [19.6, 24.7, 24.8], "r²SCAN": [20.1, 26.1, 26.4], "PBEsol": [21.0, 26.9, 26.1], "LDA": [20.0, 25.1, 24.1]}, "mean_optical_permittivity": {"r²SCAN+rVV10": 4.68, "r²SCAN": 4.66, "PBEsol": 5.09, "LDA": 5.11}, "e33_C_per_m2": {"r²SCAN+rVV10": -1.3, "r²SCAN": -1.4, "PBEsol": -1.27, "LDA": -1.24}, "e31_C_per_m2": {"r²SCAN+rVV10": -2.28, "r²SCAN": -2.92, "PBEsol": -2.28, "LDA": -1.71}, "e32_C_per_m2": {"r²SCAN+rVV10": -1.5, "r²SCAN": -1.67, "PBEsol": -1.48, "LDA": -1.33}, "e15_C_per_m2": {"r²SCAN+rVV10": -0.34, "r²SCAN": -0.47, "PBEsol": -0.34, "LDA": -0.21}, "e24_C_per_m2": {"r²SCAN+rVV10": 0.56, "r²SCAN": 0.52, "PBEsol": 0.59, "LDA": 0.65}, "d33f_pm_per_V": {"r²SCAN+rVV10": -0.6, "r²SCAN": -0.96, "PBEsol": -0.58, "LDA": -0.14}, "C11_C22_C33_GPa": {"r²SCAN+rVV10": [311, 382, 386], "r²SCAN": [266, 375, 380], "PBEsol": [296, 363, 367], "LDA": [347, 386, 386]}, "C23_C13_C12_GPa": {"r²SCAN+rVV10": [118, 86, 114], "r²SCAN": [113, 68, 95], "PBEsol": [114, 85, 110], "LDA": [126, 106, 133]}, "C44_C55_C66_GPa": {"r²SCAN+rVV10": [85, 68, 108], "r²SCAN": [83, 57, 102], "PBEsol": [78, 63, 101], "LDA": [84, 74, 111]}, "gap_eV": {"r²SCAN+rVV10": 3.99, "r²SCAN": 4.06, "PBEsol": 3.53, "LDA": 3.52, "HSE06": 5.11}, "lattice_constants_A": {"r²SCAN+rVV10": [5.286, 5.069, 5.088], "r²SCAN": [5.304, 5.081, 5.102], "PBEsol": [5.284, 5.069, 5.086], "LDA": [5.235, 5.027, 5.042]}, "what_explains_them_in_r²SCAN+rVV10": {"angles_deg": [91.5, 91.4, 91.2], "volume_per_cation_site_A3": 34.05, "density_g_per_cm3": 10.046, "by_element": {"In": {"coordination": 5.8, "bond_A": 2.18, "bader_charge_e": 1.99, "mean_born_charge_e": 3.58, "shift_against_O_pm_per_MV_per_cm": 1.01, "shift_against_O_pm_per_percent_of_strain": -1.44}, "Hf": {"coordination": 6.6, "bond_A": 2.138, "bader_charge_e": 2.73, "mean_born_charge_e": 5.17, "shift_against_O_pm_per_MV_per_cm": 0.84, "shift_against_O_pm_per_percent_of_strain": -0.94}, "O": {"coordination": 3.4, "bond_A": 2.14, "bader_charge_e": -1.36, "mean_born_charge_e": -2.57}}, "mean_stress_in_the_plane_GPa": 6.7, "anions'_mean_polar_shift_A": 0.249, "vacancies'_and_guest_anions'_sites": [{"what": "anion vacancy", "bonded_sites": ["Hf", "Hf", "In"], "nearest_dopant_A": 2.2}], "effective_polar_frequency_per_cm": 284, "ions'_part_of_the_permittivity_33": {"linear": 20.2, "between fields of ±1 MV/cm": 20.2}, "with_the_ions_clamped": {"e33_C_per_m2": 0.56, "C33_GPa": 432}, "ions'_part_of_e33_C_per_m2": {"linear": -1.86, "between strains of ±0.5%": -1.86}}}, "tetragonal (P4₂/nmc)": {"orientation": "It has its fourfold axis at about 55° to the film's normal.", "mean_static_permittivity": {"r²SCAN+rVV10": 32.8, "r²SCAN": 35.0, "PBEsol": 32.7, "LDA": 31.5}, "static_permittivity_normal_to_the_film": {"r²SCAN+rVV10": 27.1, "r²SCAN": 33.3, "PBEsol": 28.8, "LDA": 26.7}, "static_permittivity's_principal_values": {"r²SCAN+rVV10": [19.1, 33.3, 46.2], "r²SCAN": [19.1, 34.4, 51.7], "PBEsol": [20.3, 34.5, 43.3], "LDA": [19.6, 33.2, 41.8]}, "mean_optical_permittivity": {"r²SCAN+rVV10": 4.66, "r²SCAN": 4.63, "PBEsol": 5.06, "LDA": 5.1}, "gap_eV": {"r²SCAN+rVV10": 4.23, "r²SCAN": 4.22, "PBEsol": 3.69, "LDA": 3.73, "HSE06": 5.35}, "lattice_constants_A": {"r²SCAN+rVV10": [5.218, 5.079, 5.102], "r²SCAN": [5.238, 5.094, 5.116], "PBEsol": [5.214, 5.079, 5.103], "LDA": [5.159, 5.039, 5.059]}, "share_of_Hf_and_Zr_with_eight_bonds_of_those_that_vacancies_allow": {"r²SCAN+rVV10": 0.3, "r²SCAN": 0.19, "PBEsol": 0.23, "LDA": 0.42}, "what_explains_them_in_r²SCAN+rVV10": {"angles_deg": [91.3, 92.0, 91.9], "volume_per_cation_site_A3": 33.75, "density_g_per_cm3": 10.135, "by_element": {"In": {"coordination": 5.9, "bond_A": 2.175, "bader_charge_e": 1.99, "mean_born_charge_e": 3.52, "shift_against_O_pm_per_MV_per_cm": 1.81}, "Hf": {"coordination": 6.5, "bond_A": 2.133, "bader_charge_e": 2.73, "mean_born_charge_e": 5.17, "shift_against_O_pm_per_MV_per_cm": 1.61}, "O": {"coordination": 3.3, "bond_A": 2.136, "bader_charge_e": -1.36, "mean_born_charge_e": -2.57}}, "mean_stress_in_the_plane_GPa": 2.7, "anions'_mean_tetragonal_shift_along_a_b_c_A": [0.3, 0.01, 0.01], "vacancies'_and_guest_anions'_sites": [{"what": "anion vacancy", "bonded_sites": ["Hf", "Hf", "Hf", "In"], "nearest_dopant_A": 2.1}], "effective_polar_frequency_per_cm": 229, "ions'_part_of_the_permittivity_33": {"linear": 31.9, "between fields of ±1 MV/cm": 37.5}}}, "monoclinic (P2₁/c)": {"orientation": "It has its long axis (when stress-free) at about 55° to the film's normal, its twofold axis at about 55° to the film's normal and the normal within its obtuse angle.", "mean_static_permittivity": {"r²SCAN+rVV10": 18.0, "r²SCAN": 18.4, "PBEsol": 19.0, "LDA": 18.2}, "static_permittivity_normal_to_the_film": {"r²SCAN+rVV10": 18.7, "r²SCAN": 19.0, "PBEsol": 19.6, "LDA": 18.7}, "static_permittivity's_principal_values": {"r²SCAN+rVV10": [15.4, 18.9, 19.9], "r²SCAN": [15.3, 19.3, 20.4], "PBEsol": [15.9, 20.1, 21.0], "LDA": [15.5, 19.1, 20.0]}, "mean_optical_permittivity": {"r²SCAN+rVV10": 4.68, "r²SCAN": 4.64, "PBEsol": 5.08, "LDA": 5.1}, "gap_eV": {"r²SCAN+rVV10": 3.72, "r²SCAN": 3.83, "PBEsol": 3.27, "LDA": 3.22, "HSE06": 4.83}, "lattice_constants_A": {"r²SCAN+rVV10": [5.111, 5.298, 4.945], "r²SCAN": [5.132, 5.308, 4.959], "PBEsol": [5.111, 5.301, 4.94], "LDA": [5.06, 5.261, 4.897]}, "what_explains_them_in_r²SCAN+rVV10": {"angles_deg": [90.5, 95.2, 90.6], "volume_per_cation_site_A3": 33.33, "density_g_per_cm3": 10.264, "by_element": {"In": {"coordination": 6.0, "bond_A": 2.167, "bader_charge_e": 1.99, "mean_born_charge_e": 3.52, "shift_against_O_pm_per_MV_per_cm": 0.5}, "Hf": {"coordination": 6.6, "bond_A": 2.121, "bader_charge_e": 2.72, "mean_born_charge_e": 5.13, "shift_against_O_pm_per_MV_per_cm": 0.52}, "O": {"coordination": 3.4, "bond_A": 2.121, "bader_charge_e": -1.36, "mean_born_charge_e": -2.55}}, "mean_stress_in_the_plane_GPa": -2.6, "vacancies'_and_guest_anions'_sites": [{"what": "anion vacancy", "bonded_sites": ["Hf", "Hf", "In"], "nearest_dopant_A": 2.1}], "effective_polar_frequency_per_cm": 337, "ions'_part_of_the_permittivity_33": {"linear": 14.1, "between fields of ±1 MV/cm": 14.1}}}}, "changes": {"from": "HfO2 with In on 6.25% of the cation sites and compensating vacancies on 1.56% of the O sites, as a (111) film at 0% biaxial strain", "the polar phase's static permittivity normal to the film": {"r²SCAN+rVV10": 0.6, "r²SCAN": 0.9, "PBEsol": 0.7, "LDA": 0.5, "methods_agree_on_the_sign": "yes"}, "the polar phase's e33, in C/m²": {"r²SCAN+rVV10": -0.08, "r²SCAN": -0.27, "PBEsol": -0.09, "LDA": 0.06, "methods_agree_on_the_sign": "no"}, "the polar phase's d33 with its plane clamped, in pm/V": {"r²SCAN+rVV10": 1.04, "r²SCAN": 0.94, "PBEsol": 1.08, "LDA": 1.17, "methods_agree_on_the_sign": "yes"}, "the tetragonal phase's static permittivity normal to the film, with its fourfold axis at about 55° to the film's normal": {"r²SCAN+rVV10": -3.9, "r²SCAN": 1.2, "PBEsol": -3.5, "LDA": -3.3, "methods_agree_on_the_sign": "no", "note": "In at least one method the other case's tetragonal cell is far from its pure phase."}}, "r²SCAN+rVV10_structure_of_the_polar_phase": {"cell_A": [[10.57, -0.121, -0.152], [-0.104, 10.136, -0.152], [-0.104, -0.121, 10.175]], "fractional_positions": {"In": "0.9891 0.9851 0.0147; 0.7664 0.5023 0.7425", "Hf": "0.9837 0.9896 0.5034; 0.0164 0.7592 0.7498; 0.0176 0.7573 0.2482; 0.9824 0.4895 0.9995; 0.9838 0.4953 0.4929; 0.0245 0.2785 0.7384; 0.0124 0.2559 0.2481; 0.7499 0.9850 0.7454; 0.7657 0.9935 0.2507; 0.7337 0.7576 0.0000; 0.7325 0.7564 0.4957; 0.7667 0.4935 0.2499; 0.7373 0.2581 0.0020; 0.7369 0.2599 0.5046; 0.4831 0.9910 0.0019; 0.4806 0.9904 0.5000; 0.5121 0.7543 0.7482; 0.5149 0.7561 0.2463; 0.4854 0.4856 0.0033; 0.4842 0.4888 0.5014; 0.5167 0.2583 0.7505; 0.5171 0.2573 0.2505; 0.2646 0.9928 0.7545; 0.2672 0.9932 0.2516; 0.2360 0.7558 0.0011; 0.2338 0.7583 0.5023; 0.2711 0.4956 0.7530; 0.2668 0.4926 0.2506; 0.2317 0.2570 0.0015; 0.2356 0.2559 0.4978", "O": "0.8627 0.8837 0.8741; 0.8814 0.8570 0.6274; 0.8611 0.8615 0.3784; 0.8811 0.8487 0.1307; 0.9346 0.5964 0.8278; 0.8195 0.5945 0.5533; 0.9355 0.5918 0.3171; 0.8157 0.5888 0.0670; 0.8821 0.3316 0.8751; 0.8896 0.3650 0.6188; 0.8611 0.3571 0.3724; 0.8850 0.3622 0.1265; 0.8302 0.1019 0.5997; 0.9318 0.0945 0.3326; 0.8193 0.0986 0.0834; 0.6070 0.8950 0.8733; 0.6288 0.8916 0.6210; 0.6101 0.8927 0.3740; 0.6348 0.8944 0.1228; 0.6835 0.6727 0.8180; 0.5686 0.6575 0.5719; 0.6828 0.6607 0.3160; 0.5702 0.6582 0.0702; 0.6134 0.3867 0.8816; 0.6334 0.3901 0.6263; 0.6147 0.3926 0.3785; 0.6343 0.3929 0.1285; 0.6871 0.1526 0.8282; 0.5747 0.1530 0.5787; 0.6817 0.1557 0.3302; 0.5702 0.1576 0.0770; 0.3616 0.8572 0.8753; 0.3822 0.8597 0.6266; 0.3606 0.8576 0.3752; 0.3876 0.8588 0.1256; 0.4366 0.5902 0.8272; 0.3202 0.5939 0.5754; 0.4348 0.5919 0.3242; 0.3205 0.5916 0.0746; 0.3630 0.3551 0.8753; 0.3866 0.3569 0.6265; 0.3627 0.3582 0.3753; 0.3851 0.3554 0.1269; 0.4285 0.0960 0.8271; 0.3184 0.0936 0.5753; 0.4324 0.0949 0.3274; 0.3165 0.0914 0.0729; 0.1156 0.8919 0.8778; 0.1326 0.8964 0.6272; 0.1125 0.8927 0.3793; 0.1418 0.8847 0.1321; 0.1849 0.6611 0.8189; 0.0689 0.6611 0.5736; 0.1828 0.6558 0.3255; 0.0707 0.6560 0.0725; 0.1225 0.4029 0.8729; 0.1374 0.3971 0.6237; 0.1133 0.3913 0.3740; 0.1353 0.3934 0.1235; 0.1617 0.1534 0.8237; 0.0717 0.1610 0.5716; 0.1815 0.1570 0.3216; 0.0696 0.1627 0.0748"}}, "notes_on_the_results": {"doubts": ["In every method the tetragonal cell has distorted with the cell's own period, and only 19 to 42% of the Hf and Zr that could have eight bonds keep them. That can halve its permittivity."]}, "run_times": ["one phase's search with PET-MAD, and its r²SCAN+rVV10 relaxations in our DFT code, 3 runs (95 atoms): 784 to 1,295 s each on 4 vCPUs (AMD EPYC).", "one phase's search with PET-MAD, and its r²SCAN+rVV10 relaxations in our DFT code, 3 runs (95 atoms): 725 to 2,362 s each on 8 vCPUs (AMD EPYC).", "one phase's r²SCAN+rVV10 relaxations in our DFT code as a clamped film, with starts and steps from PET-MAD, 3 runs (95 atoms): 161 to 559 s each on 8 vCPUs (Intel Xeon).", "r²SCAN+rVV10 relaxations and responses to fields and strains, for 3 phases, in our DFT code (95 atoms): 6,615 s on 16 vCPUs (AMD EPYC).", "the phases relaxed again in r²SCAN, in our DFT code, with steps from PET-MAD (95 atoms): 298 s on 8 vCPUs (AMD EPYC).", "r²SCAN relaxations and responses to fields and strains, for 3 phases, in our DFT code (95 atoms): 2,068 s on 16 vCPUs (AMD EPYC).", "the phases relaxed again in PBEsol, in our DFT code, with steps from PET-MAD (95 atoms): 243 s on 8 vCPUs (AMD EPYC).", "PBEsol relaxations and responses to fields and strains, for 3 phases, in our DFT code (95 atoms): 2,043 s on 16 vCPUs (Intel Xeon 6975P-C).", "the phases relaxed again in LDA, in our DFT code, with steps from PET-MAD (95 atoms): 262 s on 8 vCPUs (Intel Xeon).", "LDA relaxations and responses to fields and strains, for 3 phases, in our DFT code (95 atoms): 2,358 s on 16 vCPUs (AMD EPYC).", "HSE06 single points in our DFT code, with a search for lower electronic states (95 atoms): 32 s on one H100."]}